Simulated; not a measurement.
{"formula": "Ru2MoGe", "space_group": "P4/mmm", "property": "plasma frequency and Fermi velocity", "method": {"name": "r²SCAN", "program": "The DFT code and BoltzTraP2 26.3.1", "known_error": "In our tests on 28 metals, its plasma frequencies missed the measured ones by 13% in the median and were mostly too high, most of all in the magnets Fe and FeSn, at 1.7 and 2.6 times the measured."}, "notes": ["BoltzTraP2 interpolated the bands from 2142 irreducible k-points. The sums over the Fermi surface are at 300 K, without spin–orbit coupling. The plasma frequency is Drude's, unscreened. All electrons are taken to have one mean free path λ, which isn't calculated. Correlations that make electrons heavier are left out."], "structure": {"cell": {"a": 2.908, "c": 6.626}, "sites": [["Ru", "2g", 0, 0, 0.2732], ["Mo", "1c", 0.5, 0.5, 0], ["Ge", "1d", 0.5, 0.5, 0.5]], "relaxed_in": "r²SCAN", "starting_structure": "a calculated one from the Alexandria database"}, "values": {"plasma_frequency_eV": 6.13, "rms_fermi_velocity_1e5_m_per_s": 5.75, "resistivity_times_mean_free_path_1e-16_ohm_m2": 8.09, "lowest_plasma_frequency_eV": 4.42, "highest_plasma_frequency_eV": 6.83, "resistivity_times_mean_free_path_along_best_axis_1e-16_ohm_m2": 6.7, "resistivity_times_mean_free_path_along_worst_axis_1e-16_ohm_m2": 13.9}, "ground_state": {"method": "r²SCAN", "program": "dft", "energy_above_hull_meV_per_atom": 69, "magnetic_order": "none"}, "notes_on_the_results": {"notes": ["The plasma frequency is 6.83 eV in the ab plane and 4.42 along c, with a root mean square of 6.13. On their own k-mesh, these sums have 0.61 states per eV and atom at the Fermi level.", "The resistivity times λ is 6.70 × 10⁻¹⁶ Ω m² in the ab plane and 13.9 along c, with a harmonic mean of 8.09."]}, "run_times": {"this_property": ["r²SCAN single point with band energies, 6 runs (4 atoms, 768 k-points): from 6 s (bands at 126 k-points) to 9 s (bands at 320 k-points) on 4 vCPUs (AMD EPYC), summing to 43 s.", "r²SCAN single point with band energies (4 atoms, 768 k-points, bands at 2,142 k-points): 5 s on 16 vCPUs (AMD EPYC).", "BoltzTraP2, band interpolation and Boltzmann transport, 4 runs (4 atoms, 6 bands): from 13 s (126 irreducible k-points) to 40 s (2,142 irreducible k-points) on 4 vCPUs (Intel Xeon), summing to 86 s.", "Together these used 9.9 vCPU-minutes."]}}